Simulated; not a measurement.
{"formula": "Te2O5", "space_group": "P2_1", "property": "point defect", "of": {"defect": "interstitial H"}, "method": {"name": "HSE06 supercell at one k-point, with the atoms held where r²SCAN left them after a search in PBEsol, and corrected for its size", "program": "VASP 6.6.1, with our DFT code for the band gap and the permittivities, and pydefect 0.10.1 for the correction", "known_error": "This sort of defect wasn't checked systematically, but donors' levels deeper than 0.1 eV were 0.3 eV from measured ones on average, and anion vacancies' 0.5 eV."}, "notes": ["Charges from +1 to −1 were calculated, in a supercell of 56 atoms whose images lie 9.5 Å apart. There, at one mean-value k-point, away from Γ, VASP relaxed twelve defect structures with PBEsol, and then, with r²SCAN, the best at each charge that the defect held. A relaxation stops, often at its first step in the second functional, once it is predicted to gain under 4 meV more in the first or 8 meV in the second, and that gain is counted. One that runs out of steps may have up to 50 meV left. The size correction (after Kumagai and Oba) uses a static permittivity of 8.6 to 18.9 by axis.", "VASP then ran HSE06 on three of the defect's structures and on the perfect cell, with the atoms held. Those are the states that were stable in r²SCAN or might become so, and the hybrid hasn't tested any other charge. The valence-band top is the perfect cell's highest level, moved by r²SCAN's step from its k-point to the true top, and the gap of 3.2 eV is HSE06's by our DFT code. These values leave out spin–orbit coupling, which hardly changes the ground state's gap.", "Only its likeliest places were calculated, so a lower one may have been missed. Only the nearest neighbours are listed, so longer bonds may be left out.", "The remaining notes are on the crystal's structure and ground state.", "The gap in r²SCAN is typically 20 to 30% too narrow, by our tests."], "caution": "Some of these results are doubtful; see the notes after them.", "values": {"host_band_gap_eV": 3.17, "stable_charges": [1, -1], "transition_levels": [{"charges": "+1/-1", "above_valence_band_eV": 2.22, "below_conduction_band_eV": 0.95}]}, "structure": {"cell": {"a": 5.411, "b": 4.73, "c": 8.029, "beta": 103.83}, "sites": [["Te", "2a", 0.1378, 0, 0.3785], ["Te", "2a", 0.2562, 0.3866, 0.0106], ["O", "2a", 0.0336, 0.6477, 0.0966], ["O", "2a", 0.1223, 0.3467, 0.4885], ["O", "2a", 0.1676, 0.5798, 0.7932], ["O", "2a", 0.333, 0.2078, 0.2238], ["O", "2a", 0.4692, 0.1464, 0.9085]], "relaxed_in": "r²SCAN", "starting_structure": "a measured one from the Crystallography Open Database"}, "ground_state": {"method": "r²SCAN", "program": "our DFT code", "energy_above_hull_meV_per_atom": 0, "magnetic_order": "none"}, "notes_on_the_results": {"notes": ["As the Fermi level rises through the gap, the defect's charge goes from +1 to −1. (+1/−1) lies 2.22 eV above the valence-band top and 0.95 eV below the conduction-band bottom. It takes more than one electron at once (negative U), and there the charge 0 lies 0.24 eV higher.", "Counting from the valence-band top, the study from r²SCAN's energies, in the same gap, has (+1/−1) at 2.24 eV.", "At a charge of +1, it has 1 O at 0.96 Å. At a charge of −1, it has 1 O at 0.97 Å, and one O atom has moved 1.0 Å off its site.", "HSE06 often makes so wide a gap too narrow, by a few tenths of an eV or, in the widest, by over 2 eV, so levels may lie further from one edge or both than is given, and one just inside the true gap may be missed."]}, "run_times": {"this_property": ["Our DFT code, r²SCAN single point (14 atoms, 48 k-points): 6 s on 4 vCPUs (AMD EPYC).", "Our DFT code, HSE06 single point with band energies (14 atoms, 48 k-points, bands at 2 k-points): 53 s on 16 vCPUs (AMD EPYC).", "Our DFT code, r²SCAN single point with band energies (14 atoms, 90 k-points, bands at 4 k-points): 9 s on 4 vCPUs (AMD EPYC).", "Our DFT code, r²SCAN DFPT Γ-point phonons, permittivity and Born charges with their ground state (14 atoms, 80 k-points, 80-point k-mesh for the density and further k-points of its own for the field's response): 26 s on 16 vCPUs (AMD EPYC).", "pydefect, finite-size charge corrections, 14 runs: 2 to 3 s each on 4 vCPUs, summing to 30 s.", "Its runs, timed or not, include those on the perfect crystal, and the semilocal search for the defect's structures."]}}